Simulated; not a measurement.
{"formula": "HfCoZn", "space_group": "P-62m", "property": "relaxed structure and formation energy", "method": {"name": "r²SCAN", "program": "dft", "known_error": "On magnetic metals in our tests, it missed measured formation enthalpies by 0.08 eV per atom and volumes by 2% on average. Its competing phases and elements may have used any of our builds. Put on one zero, their energies agreed within 0.13 meV per atom in nine of ten, but about one magnetic run in fifty ended in another state."}, "notes": ["A learned potential took the relaxation's first steps, and DFT finished it. No distortion of lower symmetry was looked for, except any that an order of spins or orbitals brings, so the crystal may be unstable against one.", "The values with spin–orbit coupling rest on a further run, with no atom moved and the spins started along c. All the others leave it out.", "The hull is built from a list of measured and predicted phases of these elements, in the same method. Most of those were relaxed by a learned potential and then loosely by DFT, which in a few left the potential's cell as it was.", "In our tests the cohesive energies of 22 transition metals missed by 0.4 eV per atom on average, and a compound carries its elements' errors in proportion.", "The states at the Fermi level are averaged over about 0.1 eV.", "A label such as Co1 counts that element's sites, in the structure's order.", "The formation energy is relative to hcp Hf, ferromagnetic fcc Co (lower in r²SCAN than its usual form) and hcp Zn.", "r²SCAN puts the magnetic metals Cr, Fe and Co too low in energy beside many of their compounds, so one that has been made can seem unstable, most of all where that element is among its competing phases. In our tests, the formation energies of CoSb, Co₂P, Zr₂Co, HfCo₂, FeGe, FeSi and Cr₃Si lay about 0.1 to 0.2 eV per atom above measured ones, but those of Pt's alloys with Cr or Fe (CrPt₃, FePt, FePt₃ and Fe₃Pt) lay about as far below.", "r²SCAN can give a metal moments that are too large, or that the real one lacks, and can choose the wrong order."], "caution": "Some of these results are doubtful; see the notes after them.", "values": {"formation_energy_eV_per_atom": -0.249, "energy_above_hull_meV_per_atom": 59, "cohesive_energy_eV_per_atom": 4.44, "band_gap_eV": 0.0, "states_at_fermi_level_per_eV_per_atom": 0.6, "unenhanced_sommerfeld_coefficient_mJ_per_K2_per_mol_of_atoms": 1.4, "density_g_per_cm3": 11.18, "volume_Å3_per_atom": 14.99, "magnetic_order": "ferrimagnetic", "kind_of_order_is_decided_in_this_method": false, "net_moment_μB_per_formula_unit": 0.18, "formation_energy_with_spin_orbit_eV_per_atom": -0.253, "band_gap_with_spin_orbit_eV": 0.0, "states_at_fermi_level_with_spin_orbit_per_eV_per_atom": 0.61, "dimensions_of_bonding": 3, "is_polar": false, "nearest_neighbours_Å": {"Co–Zn": 2.44, "Hf–Co": 2.67}, "neighbours": {"Hf": "5 Co (4 at 2.67 and 1 at 2.76 Å), 6 Zn (2 at 2.84 and 4 at 2.93 Å) and 2 Hf at 3.27 Å", "Co1": "6 Zn at 2.44 Å and 3 Hf at 2.76 Å", "Co2": "3 Zn at 2.58 Å and 6 Hf at 2.67 Å", "Zn": "4 Co (2 at 2.44 and 2 at 2.58 Å) and 6 Hf (2 at 2.84 and 4 at 2.93 Å)"}, "shortest_distances_of_other_pairs_Å": {"Zn–Zn": 3.14, "Co–Co": 3.27}, "lowest_mixture_of_other_formulas": [{"formula": "HfCo", "space_group": "Pm-3m", "share_of_atoms": 0.431, "formation_energy_eV_per_atom": -0.412, "structure_is_from": "the Materials Project"}, {"formula": "Hf6Zn23", "space_group": "Fm-3m", "share_of_atoms": 0.42, "formation_energy_eV_per_atom": -0.219, "structure_is_from": "Alexandria"}, {"formula": "Hf6Co23", "space_group": "Fm-3m", "share_of_atoms": 0.148, "formation_energy_eV_per_atom": -0.211, "structure_is_from": "the Materials Project"}], "energy_above_that_mixture_meV_per_atom": 52}, "structure": {"cell": {"a": 6.9, "c": 3.271}, "sites": [["Hf", "3f", 0.3997, 0, 0], ["Co", "1a", 0, 0, 0], ["Co", "2d", "1/3", "2/3", 0.5], ["Zn", "3g", 0.7369, 0, 0.5]], "relaxed_in": "r²SCAN", "before_relaxation": {"source": "a calculated one from the Open Quantum Materials Database", "space_group": "P-62m", "cell": {"a": 6.773, "c": 3.425}, "sites": [["Hf", "3f", 0.4056, 0, 0], ["Co", "1a", 0, 0, 0], ["Co", "2d", "1/3", "2/3", 0.5], ["Zn", "3g", 0.7429, 0, 0.5]]}}, "notes_on_the_results": {"notes": ["The crystal lies 59 meV per atom above another structure of this formula, one from Alexandria in space group Cmcm. That structure has a formation energy of −0.308 eV per atom and 14.8 Å³ per atom, and is listed with 6 atoms in its primitive cell. On its own mesh of k-points, that structure's gap is zero in r²SCAN.", "The magnetic order is undecided, since most of the net moment is that of Co spins, alone or in chains or layers, on which the other spins' couplings largely cancel, and no order was obtained that differs only in that these alternate."]}, "run_times": {"relaxation_and_ground_state": ["The learned potential PET-OMat, first guess at the structure, which DFT may not use (9 atoms): 9 s on 4 vCPUs (AMD EPYC).", "r²SCAN single point, 7 runs (9 atoms): from 18 s (432 k-points, light settings) to 87 s (432 k-points, spin-polarised, light settings) on 4 vCPUs (Intel Xeon), summing to 5.5 min.", "r²SCAN single point, 6 runs (spin-polarised): from 42 s (18 atoms, 6×6×6 k-mesh, light settings) to 2.3 min (18 atoms, 480 k-points) on 16 vCPUs (Intel Xeon), summing to 7.9 min.", "r²SCAN relaxation, 4 runs (spin-polarised, 5 steps): from 21 s (9 atoms, 735 k-points) to 2.0 min (18 atoms, 144 k-points) on 16 vCPUs, summing to 3.7 min.", "r²SCAN single point, 2 runs (18 atoms, spin-polarised, light settings): 1.9 min (216 k-points) and 3.1 min (6×6×6 k-mesh) on 16 vCPUs.", "r²SCAN single point with band energies (9 atoms, 960 k-points, bands at 210 k-points, spin-polarised): 54 s on 16 vCPUs (Intel Xeon).", "r²SCAN single point with density of states (9 atoms, 225 k-points, 1,800-point k-mesh for the density of states, spin-polarised): 21 s on 16 vCPUs (Intel Xeon).", "r²SCAN+SOC single point with density of states (9 atoms, 225 k-points, 1,800-point k-mesh for the density of states): 99 s on 16 vCPUs (Intel Xeon).", "Together these used 5.6 vCPU-hours."]}}